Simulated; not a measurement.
{"film": "Mo", "face": "Mo(111)", "precursor": "Mo((CH3)3CN)2(N(CH3)2)2", "co_reactants": ["O2"], "about": "A calculated cycle of thermal atomic layer deposition (ALD), in growth on one face of the film itself, so it says nothing of nucleation on another material. Its values are calculated, and use a measurement only where they say so. The precursor and the process may never have been tried, and volatility wasn't calculated. * marks an adsorbed species, (g) a gas and (s) a solid. Formulas show which atoms are joined, and no multiple bonds.", "caveat": "In rev-vdW-DF2's tests of this slab with Cl, CO and an adatom, a finer k-mesh than the energies' moved an energy of adsorption by up to 0.03 eV (1.5%), a wider cell (where the site was the same) by 0.010 eV (0.6%), and more held layers by 0.06 eV (3.7%), where the percentages are of those energies' mean size.", "series": ["Thermal ALD on Mo(111) with O2, in which the metal's precursor changes", "Thermal ALD on Mo(111) from Mo((CH3)3CN)2(N(CH3)2)2, in which the co-reactant changes", "Thermal ALD from Mo((CH3)3CN)2(N(CH3)2)2 and O2, in which the film or its face changes"], "conditions": "Mo((CH3)3CN)2(N(CH3)2)2 at 10 Pa for 2 s, then O2 at 100 Pa for 10 s, each followed by 5 s in vacuum.", "method": {"slab": "The slab was cut from the crystal at rev-vdW-DF2's lattice (a = 3.149 Å), and is 9.7 Å thick, with its lowest 50% of atoms held. In rev-vdW-DF2 its surface energy is 8% above that of the lowest face that was tried, (110).", "dft": "Plane-wave PAW DFT in our DFT code. Each adsorbed fragment and each step was calculated alone on a slab about 11 to 14 Å wide. Learned potentials proposed poses and paths, and rev-vdW-DF2 gave the structures and the adsorbates' harmonic vibrations. r²SCAN+rVV10, optB88-vdW and RPBE are single points on those. optB88-vdW is close kin to rev-vdW-DF2, so their agreement shows little. RPBE has no dispersion, and can leave a molecule unbound on those structures, which acts as a false barrier to its landing, so its kinetics means little for bulky precursors.", "network": "The steps were listed by rule: the loss of each ligand, the scissions of small fragments, chosen transfers of H and of ligands, and the ways to volatile products. A step outside that list may be faster. A metal complex or silane that any of our cycles doses is taken only in the pose in which it lands, even where a step makes it on the face. Some have a form that is lower by 0.2 to about 2 eV, so such a step can be far too slow. A larger ligand breaks down only by the one or two routes that a rough search with the learned potential PET-MAD found easiest, and takes H in one order. That choice matters: for one Ru precursor, adding other cycles' carbon fragments cut the growth 7 to 600 times, and the precursor's own deposition thousands of times.", "rates": "Harmonic transition-state theory, on the adsorbates' own modes less a saddle's lowest, with those under 50 cm⁻¹ raised to that, and ideal gases with their full entropy. There's no tunnelling, and equivalent paths count once. Diffusion and a molecule's landing in its adsorbed state are assumed to have no barrier. An atom joins or leaves a solid, with no barrier, as a bare adatom. On a flat face a lone one usually lies well above the solid, so the last ligand may leave more easily at a real step or island. A metal atom can also do so with one of the face's O, as at a kink, and in a further run with one halogen. Either can give etching, which may or may not be real. Where DFT's layers of a compound film's own elements, or of Al or Zn, gather into islands, atoms also pass straight between those and the solids, which can speed etching as well as growth, though a step's values are a lone adatom's. Other atoms first have to leave theirs.", "simulation": "Our own mean-field rate equations, with 15 sites a nm² and nothing fitted to measurements, ran from the clean face for up to 100 cycles. Residues can go on building up for thousands, so even a growth that isn't marked as still changing may later fall, or stop. By-products never return, one with a metal, Si or B but no C or H leaves no faster than its vapour pressure in that functional allows (where it isn't also a reactant, and the calculated solids and 100 Pa of O2 can make it up; RPBE's is often many powers of ten above the others', and can give false etching), and the face keeps its structure. In a cycle, residues stay on top and block the face, and a solid that their chemical potentials favour is only noted. The precursor was also run by itself, on the steps that all its cycles on this face share, and once more with its metal's carbides, nitrides, oxides and phosphides free to grow and one atomic layer of the film within reach. Any carbon of its own can also become graphite, with no barrier, in a third such run, and in no other. In those three its own O, and its N except on a nitride, are crowded as its other fragments are. No other solid has a surface of its own, so the model can miss the growth of an oxide that ends a real window. The cycles ended sooner only where they repeated exactly, or were very slow to integrate. Any others are marked as still changing if their deposit varied by over 5% plus 0.005 atoms a nm² in the last 30, unless they swing. A swing's mean can depend on the time steps. Bare foreign adatoms that are under 1e-20 a site name no solid, unless the face also holds islands of them, or bare carbon chains.", "crowding": "A fragment's binding weakens as in DFT's layers of it, or of one with the same two or more atoms other than H, and steeply beyond the densest, which a small cell can make too sharp for a large ligand. Any other, and NH3, is raised by the layer's spreading pressure times its van der Waals footprint, and if it's volatile by at most its binding. Any attraction in DFT's layers is left out, unless single atoms gather into islands. A gas with a calculated vapour pressure counts as volatile above 1e-4 Pa, a sharp switch that can itself start or stop the growth. Only this cycle's own layers lend their curves, so another cycle on this face may crowd the same fragment differently. A molecule that may lie on top of the layer takes almost no room, so one that evaporates slowly can pile up past a layer. A metal complex's saddle is raised as its reactants are, and any other by the mean of its two sides. There are no hydrogen bonds between unlike species, so NH3 and H2O are hindered too much. In 5678 of our rev-vdW-DF2 calculations of a fragment or a saddle in a layer of another, made after this rule was chosen, the mean rise was 0.52 eV, and 0.80 eV by this rule, whose mean error was 0.50 eV (77% of the rises' mean size). 40% of those layers were of O, CO, Cl or F, and 75% on pure metals. A full layer can jam, since a step's products need their whole size in it, which can give a false lack of growth. Growth can be very sensitive to those sizes: making one residue 7% smaller cut one cycle's a hundredfold, and giving fragments that differ only in H their own sizes, in place of one, moved some onsets by over 200 K, in several functionals alike. The model also assumes that H crowds only H, that bare metal atoms crowd only each other, that a co-reactant's own O, N, halogen, Si, B, Al or Zn species crowd only each other (but for O beside a halide or oxide precursor), and that all the rest crowd each other. In DFT's layers those groups do crowd each other. The assumption stands in for a real layer's defects and for reactions on top of it, so the groups' amounts can add up to more than a real face holds. One further run has a single group. Where a layer was calculated in two cells, and its lone fragment binds more strongly in the wider one than in the narrower, that gain is left out, as is any smaller repulsion. Here an adsorbed metal atom with two or more O and nothing else is crowded as those O are, since by its footprint it would take the place of a layer of O. DFT's few cells of such oxides among O crowd them less than that, so their escape may be underestimated."}, "checks_against_measurements": ["This model missed our pass mark against published processes (70% of each outcome right, and temperatures within 50 K, better than guessing their median and 75% in order). So did an earlier version, whose cases guided its changes. It ran at its own doses, on flat faces, and is fitted to no case, but wasn't built blind to any. Growth counted, self-limited or not, at any temperature that the paper tried, unless one foreign solid stayed favoured. The figures are rev-vdW-DF2's. Its new cases are too few for a pass. Of 6 processes that grew the metal, it grew it in 3, but all of those are just old cases with one more dose. In 6 that grew an oxide or a nitride, it grew no metal, but nothing else either. For 7 precursors, its temperatures of decomposition were a mean 219 K from the published ones (42% of the absolute temperature; +162 K with its sign), or 120 K (23%; +40 K) if their carbon can become graphite, against 85 K for guessing their median. Many of the published ones are only upper bounds, and one is disputed. On the old cases, which are no test of the changes, it grew the metal in 19 of the 24 that did (RPBE in 4, and rev-vdW-DF2 in 2 if every adsorbate crowds every other), and wrongly in 3 of the 11 that didn't. It was off by 78 K (16%; +58 K) in 18 lowest reported temperatures of growth, against 47 K for guessing, and by 267 K (50%; +255 K) in 8 of decomposition, or 126 K (24%; +37 K) with graphite, against 86 K. Temperatures outside 50 to 650 °C count as those ends, and without graphite 9 of the 15 precursors didn't decompose below 650 °C. Most of the processes that grew the metal burn the ligands of Ru, Rh or Ir, and none confirms the model's growth from a chloride, or of a silicide or an aluminide.", "The model also missed our pass mark on published processes for Co, Cu, Ni, Pt, W and four nitrides, with no silicide or aluminide among them. They were listed beforehand, but the model was then changed after runs on closely related cycles, and a few weren't calculated. In rev-vdW-DF2 it grew the metal in 13 of 15 that did (7 if every adsorbate crowds every other, and 4 in RPBE), though two of those were only a Cu precursor's own decomposition. The count stayed at 13 until more of nitrogen's steps were added, which made it 14, but that came after these results had been seen, so the gain is no test. It grew the metal in just 2 of 12 more that had been set aside as poorer tests. It grew a conducting nitride in 2 of 10 that did, and only from 450 °C. Of 28 that gave an oxide, another nitride or nothing, it wrongly grew the conductor in 11 (4 with that crowding), and nothing in 14. With O₂ or O₃ as the only co-reactant, all 12 processes of Co, Cu, Ni and W really gave oxides, but it gave the metal in 7. It was off by a mean 122 K (23% of the absolute temperature; +89 K with its sign) in 11 lowest reported temperatures of growth, most of all on the nitrides, against 79 K for guessing their median. In 11 temperatures of decomposition, many only bounds and none on Cu or Ni, it was off by 264 K (51%; +264 K), or 135 K (26%; +84 K) with graphite, against 66 K. Those figures count as 650 °C the 2 that didn't grow below that, and the 7 that didn't decompose (1 with graphite).", "Against the tabulated enthalpies of 26 whole reactions of 12 precursors (halides, carbonyls and RuO₄), for each molecule of precursor, the mean absolute error was 1.57 eV (47% of the mean size) in rev-vdW-DF2, 1.59 (47%) in r²SCAN+rVV10, 1.94 (57%) in optB88-vdW and 1.76 (52%) in RPBE. Every one was too far uphill in every method, so the methods' spread doesn't show this error. VASP repeated three of them in all but RPBE, and was a further 0.05 to 0.36 eV uphill (2% to 13% of the error). In rev-vdW-DF2, 93 differences between them of over 0.3 eV (5.1 on average) were 15% off, and 95% had the right sign. So rev-vdW-DF2 missed our pass mark (0.5 eV and 15%). For 3 that burn two precursors' ligands, the mean absolute error was 5.53 eV (8.9% of the mean size) in rev-vdW-DF2, 4.46 (7.1%) in r²SCAN+rVV10, 5.67 (9.1%) in optB88-vdW and 4.88 (7.8%) in RPBE. So rev-vdW-DF2 missed our pass mark (the same).", "Against 15 barriers of small molecules on Ru, Rh, Ir and NiAl, derived from measurements (three are those of functionals that match molecular beams, one of them RPBE), the mean absolute error was 0.41 eV (46% of the mean size) in rev-vdW-DF2, 0.50 (55%) in r²SCAN+rVV10, 0.35 (39%) in optB88-vdW and 0.16 (18%) in RPBE. On average rev-vdW-DF2 put the 7 from the gas 0.56 eV (77%) too low, the 5 splittings on the surface 0.29 eV (31%) too low and the 3 recombinations 0.28 eV (22%) too high. In rev-vdW-DF2, 29 differences between them of over 0.2 eV (0.87 on average) were 58% off, and 86% had the right sign. So rev-vdW-DF2 missed our pass mark (0.2 eV and 25%, with differences under 50% off and 85% right in sign). RPBE met it. Trends between faces are barely tested. No measured case had a halogen, a precursor or a large ligand, or was on Mo or a silicide.", "Against 9 binding energies of H, O and small molecules on Ru, Rh and Ir, derived from measurements, the mean absolute error was 0.33 eV (29% of the mean size) in rev-vdW-DF2, 0.49 (43%) in r²SCAN+rVV10, 0.33 (29%) in optB88-vdW and 0.29 (25%) in RPBE. In rev-vdW-DF2, all of them were too strong. RPBE's error is mostly that of NH₃ and two alkanes, which it binds too weakly or not at all. In rev-vdW-DF2, 7 differences between them of over 0.2 eV (0.61 on average) were 25% off, and 100% had the right sign. So rev-vdW-DF2 missed our pass mark (0.2 eV and 25%, with differences under 50% off and 85% right in sign). Trends between faces are barely tested. No measured case had a halogen, a precursor or a large ligand, or was on Mo or a compound."], "this_network": {"fragments": 110, "steps": {"with a saddle": 208, "with an estimated top": 1, "dropped, since a fragment of theirs falls apart by itself": 1}, "layers": 18}, "how_steps_are_given": "Each functional's list is the reaction energy and the barrier (electronic, in eV), and log10 of the rate constant per second at 200, 300 and 400 °C. All are for the bare face, and count from reactants that lie apart, so crowding changes them. A rate is the constant times each reactant's coverage, and a landing's is for one site at its dose's pressure. The bonds and the prefactor are rev-vdW-DF2's, and the prefactor goes with the electronic barrier at 300 °C. The lists of fastest steps rank only scissions, chosen transfers and desorption, and not additions or most other reverse steps, which may be faster.", "cycle": {"simulation": "rev-vdW-DF2's at 425 °C", "outcome": "self-limited growth", "its last cycle's balance for each Mo atom, to two figures, without traces but with side reactions, which an endless supply of gas can make huge": "Mo((CH3)3CN)2(N(CH3)2)2(g) + 3.8 O2(g) → Mo(s) + 1.9 CH3C(CH2)CH3(g) + 0.15 CH3NCH2(g) + 3.5 CO2(g) + 0.57 CO(g) + 6.9 H2(g) + 1.9 N2(g)", "route": "One closed route along that cycle's net flows, for one unit of Mo. Others run beside it, so its net reaction needn't be the balance.", "net": {"reaction": "Mo((CH3)3CN)2(N(CH3)2)2(g) + 4 O2(g) → Mo(s) + 2 CH3C(CH2)CH3(g) + 4 CO2(g) + 7 H2(g) + 2 N2(g)", "electronic energy, and free energy at 200, 300 and 400 °C with each gas at 1 bar, in eV": {"rev-vdW-DF2": [-12.03, -19.77, -21.06, -22.37], "r²SCAN+rVV10": [-11.19, -18.93, -20.22, -21.54], "optB88-vdW": [-12.09, -19.82, -21.12, -22.43], "RPBE": [-13.23, -20.96, -22.26, -23.57]}, "agreement": "The functionals agree on the sign at 300 °C, where they differ by up to 2.04 eV, or 10% of its mean size.", "by_other_methods": {"about": "Enthalpy at 298 K, partly from measurement. The gases and the solid's free atoms are in each method, in Gaussians, with rev-vdW-DF2's vibrations. The atoms condense by their elements' measured enthalpies of sublimation (CRC Handbook, 2000), and a compound forms from its elements in rev-vdW-DF2. It has no spin–orbit coupling, whose lowering of a heavy atom would put deposition further downhill. No rate or simulation uses it. Against the tabulated enthalpies of 12 reductions of gaseous halides and oxides by H₂, the mean absolute error was 0.46 eV (20% of the mean size) in ωB97M-V, 0.55 (23%) in ωB97M(2) and 0.35 (15%) in CCSD(T). So ωB97M-V missed our pass mark (0.5 eV and 15%). On the 26 reactions by which the slabs' methods were checked, the mean absolute error was 0.72 eV (21% of the mean size) in ωB97M-V, 0.85 (25%) in ωB97M(2) and 0.32 (9.4%) in CCSD(T). On the 3 that burn ligands, the mean absolute error was 1.68 eV (2.7% of the mean size) in ωB97M-V, 1.68 (2.7%) in ωB97M(2) and 0.32 (2.1%) in CCSD(T) (on the 1 that gave a value). No scored case had Rh or Ir.", "enthalpy_at_25_°C_eV": {"ωB97M-V": -15.64, "ωB97M(2)": -15.03}}}, "doses": [{"dose": "Mo((CH3)3CN)2(N(CH3)2)2", "sum": "Mo((CH3)3CN)2(N(CH3)2)2(g) → Mo(s) + 2 CH3C(CH2)CH3(g) + 7 H2(g) + 2 N2(g) + 2 C2*", "steps": [{"step": "Mo((CH3)3CN)2(N(CH3)2)2(g) → Mo((CH3)3CN)2(N(CH3)2)2*", "rev-vdW-DF2": [-4.77, 0.0, 3.7, 3.6, 3.6], "r²SCAN+rVV10": [-5.59, 0.0, 3.7, 3.6, 3.6], "optB88-vdW": [-4.68, 0.0, 3.7, 3.6, 3.6], "RPBE": [-0.34, 0.0, -3.6, -4.3, -4.7]}, {"step": "Mo((CH3)3CN)2(N(CH3)2)2* → Mo((CH3)3CN)2(CH3NCH2)(N(CH3)2)* + H*", "rev-vdW-DF2": [-0.84, 0.12, 12.4, 12.5, 12.5], "r²SCAN+rVV10": [-0.9, 0.13, 12.3, 12.4, 12.5], "optB88-vdW": [-0.79, 0.18, 11.8, 12.0, 12.1], "RPBE": [-0.71, 0.14, 12.2, 12.3, 12.4], "bonds_at_the_saddle": "C–H 1.47 Å", "log10_prefactor": 13.5}, {"step": "Mo((CH3)3CN)2(CH3NCH2)(N(CH3)2)* → Mo((CH3)3CN)2(N(CH3)2)* + CH3NCH2*", "rev-vdW-DF2": [-1.24, 0.16, 10.7, 11.0, 11.2], "r²SCAN+rVV10": [-1.22, 0.13, 11.0, 11.2, 11.4], "optB88-vdW": [-1.33, 0.16, 10.7, 11.0, 11.2], "RPBE": [-2.09, 0.05, 11.9, 12.0, 12.1], "bonds_at_the_saddle": "Mo–N 2.81 Å", "log10_prefactor": 12.4}, {"step": "Mo((CH3)3CN)2(N(CH3)2)* → Mo((CH3)3CN)2* + N(CH3)2*", "rev-vdW-DF2": [-0.87, 0.11, 12.4, 12.6, 12.7], "r²SCAN+rVV10": [-1.09, 0.09, 12.6, 12.7, 12.8], "optB88-vdW": [-0.73, 0.13, 12.2, 12.4, 12.6], "RPBE": [-0.65, 0.05, 13.0, 13.1, 13.1], "bonds_at_the_saddle": "Mo–N 2.70 Å", "log10_prefactor": 13.5}, {"step": "Mo((CH3)3CN)2* → Mo(CH3C(CH2)(CH3)N)((CH3)3CN)* + H*", "rev-vdW-DF2": [-0.08, 0.75, 6.7, 7.8, 8.6], "r²SCAN+rVV10": [-0.1, 0.83, 5.9, 7.1, 8.0], "optB88-vdW": [-0.09, 0.82, 6.0, 7.2, 8.1], "RPBE": [-0.04, 0.85, 5.7, 7.0, 7.9], "bonds_at_the_saddle": "C–H 1.61 Å", "log10_prefactor": 14.4}, {"step": "Mo(CH3C(CH2)(CH3)N)((CH3)3CN)* → Mo((CH3)3CN)* + CH3C(CH2)(CH3)N*", "rev-vdW-DF2": [0.6, 1.22, 0.4, 2.6, 4.2], "r²SCAN+rVV10": [0.59, 1.28, -0.2, 2.1, 3.7], "optB88-vdW": [0.71, 1.26, 0.0, 2.3, 3.9], "RPBE": [0.78, 1.29, -0.3, 2.0, 3.6], "bonds_at_the_saddle": "Mo–N 3.15 Å", "log10_prefactor": 13.4}, {"step": "Mo((CH3)3CN)* → Mo(CH3C(CH2)(CH3)N)* + H*", "rev-vdW-DF2": [-0.09, 0.8, 5.7, 6.9, 7.8], "r²SCAN+rVV10": [-0.18, 0.87, 5.0, 6.3, 7.3], "optB88-vdW": [-0.02, 0.88, 4.9, 6.2, 7.2], "RPBE": [0.05, 0.91, 4.5, 6.0, 7.0], "bonds_at_the_saddle": "C–H 1.63 Å", "log10_prefactor": 14.0}, {"step": "Mo(CH3C(CH2)(CH3)N)* → Mo* + CH3C(CH2)(CH3)N*", "rev-vdW-DF2": [0.17, 0.8, 4.7, 6.2, 7.2], "r²SCAN+rVV10": [0.24, 0.92, 3.5, 5.2, 6.4], "optB88-vdW": [0.18, 0.75, 5.3, 6.7, 7.6], "RPBE": [0.41, 0.86, 4.2, 5.7, 6.8], "bonds_at_the_saddle": "Mo–N 2.99 Å", "log10_prefactor": 13.3}, {"step": "CH3C(CH2)(CH3)N* → CH3C(CH2)CH3* + N*", "times": "2", "rev-vdW-DF2": [-0.6, 0.42, 9.0, 9.8, 10.3], "r²SCAN+rVV10": [-0.61, 0.48, 8.4, 9.3, 9.9], "optB88-vdW": [-0.6, 0.4, 9.2, 10.0, 10.5], "RPBE": [-0.64, 0.36, 9.7, 10.4, 10.8], "bonds_at_the_saddle": "C–N 2.02 Å", "log10_prefactor": 13.5}, {"step": "CH3C(CH2)CH3* → CH3C(CH2)CH3(g)", "times": "2", "rev-vdW-DF2": [1.38, 1.38, 2.6, 5.2, 7.0], "r²SCAN+rVV10": [1.63, 1.63, -0.1, 3.0, 5.1], "optB88-vdW": [1.32, 1.32, 3.3, 5.7, 7.4], "RPBE": [0.14, 0.14, 13.0, 13.1, 13.1], "log10_prefactor": 17.3}, {"step": "N(CH3)2* → CH3NCH2* + H*", "rev-vdW-DF2": [-0.3, 0.61, 7.2, 8.2, 8.8], "r²SCAN+rVV10": [-0.33, 0.66, 6.7, 7.7, 8.5], "optB88-vdW": [-0.26, 0.68, 6.5, 7.6, 8.4], "RPBE": [-0.24, 0.64, 6.9, 7.9, 8.6], "bonds_at_the_saddle": "C–H 1.55 Å", "log10_prefactor": 13.6}, {"step": "CH3NCH2* → CH3NCH* + H*", "times": "2", "rev-vdW-DF2": [-0.12, 0.51, 9.1, 9.9, 10.4], "r²SCAN+rVV10": [-0.21, 0.52, 9.0, 9.8, 10.3], "optB88-vdW": [-0.04, 0.55, 8.7, 9.5, 10.1], "RPBE": [0.03, 0.49, 9.3, 10.1, 10.5], "bonds_at_the_saddle": "C–H 1.62 Å", "log10_prefactor": 14.3}, {"step": "CH3NCH* → CH3NC* + H*", "times": "2", "rev-vdW-DF2": [-0.39, 0.32, 10.4, 10.8, 11.1], "r²SCAN+rVV10": [-0.42, 0.34, 10.2, 10.7, 11.0], "optB88-vdW": [-0.38, 0.37, 9.9, 10.4, 10.8], "RPBE": [-0.42, 0.34, 10.2, 10.7, 11.0], "bonds_at_the_saddle": "C–H 1.44 Å", "log10_prefactor": 13.7}, {"step": "CH3NC* → CH2NC* + H*", "times": "2", "rev-vdW-DF2": [-0.07, 0.69, 6.4, 7.5, 8.2], "r²SCAN+rVV10": [-0.15, 0.68, 6.6, 7.6, 8.3], "optB88-vdW": [-0.03, 0.78, 5.5, 6.7, 7.6], "RPBE": [0.06, 0.85, 4.8, 6.1, 7.1], "bonds_at_the_saddle": "C–H 1.49 Å", "log10_prefactor": 13.6}, {"step": "CH2NC* → CHNC* + H*", "times": "2", "rev-vdW-DF2": [-0.32, 0.39, 10.1, 10.6, 10.9], "r²SCAN+rVV10": [-0.38, 0.38, 10.1, 10.6, 11.0], "optB88-vdW": [-0.3, 0.44, 9.6, 10.1, 10.6], "RPBE": [-0.4, 0.35, 10.5, 10.9, 11.2], "bonds_at_the_saddle": "C–H 1.51 Å", "log10_prefactor": 14.0}, {"step": "CHNC* → CN* + CH*", "times": "2", "rev-vdW-DF2": [-0.98, 0.66, 6.6, 7.7, 8.6], "r²SCAN+rVV10": [-1.08, 0.63, 6.9, 8.0, 8.8], "optB88-vdW": [-0.92, 0.7, 6.1, 7.3, 8.2], "RPBE": [-0.73, 0.83, 4.8, 6.2, 7.3], "bonds_at_the_saddle": "N–C 1.79 Å", "log10_prefactor": 13.5}, {"step": "CN* → C* + N*", "times": "2", "rev-vdW-DF2": [-0.18, 0.78, 5.0, 6.4, 7.4], "r²SCAN+rVV10": [-0.16, 0.86, 4.1, 5.7, 6.8], "optB88-vdW": [-0.2, 0.79, 5.0, 6.4, 7.4], "RPBE": [-0.17, 0.79, 4.9, 6.3, 7.3], "bonds_at_the_saddle": "C–N 1.98 Å", "log10_prefactor": 13.3}, {"step": "CH* → C* + H*", "times": "2", "rev-vdW-DF2": [0.03, 0.78, 6.3, 7.5, 8.4], "r²SCAN+rVV10": [-0.04, 0.78, 6.2, 7.5, 8.4], "optB88-vdW": [0.02, 0.84, 5.6, 7.0, 7.9], "RPBE": [0.0, 0.78, 6.3, 7.5, 8.4], "bonds_at_the_saddle": "C–H 1.49 Å", "log10_prefactor": 14.4}, {"step": "2 H* → H2*", "times": "7", "rev-vdW-DF2": [0.9, 1.0, 2.9, 4.7, 6.0], "r²SCAN+rVV10": [1.05, 1.12, 1.6, 3.7, 5.1], "optB88-vdW": [0.91, 1.03, 2.6, 4.5, 5.8], "RPBE": [0.9, 1.0, 2.9, 4.7, 6.0], "bonds_at_the_saddle": "H–H 1.21 Å", "log10_prefactor": 13.5}, {"step": "H2* → H2(g)", "times": "7", "rev-vdW-DF2": [0.22, 0.22, 12.4, 12.7, 12.9], "r²SCAN+rVV10": [0.3, 0.3, 11.6, 12.0, 12.3], "optB88-vdW": [0.19, 0.19, 12.8, 13.0, 13.1], "RPBE": [0.03, 0.03, 13.0, 13.1, 13.1], "log10_prefactor": 14.7}, {"step": "2 N* → N2*", "times": "2", "rev-vdW-DF2": [1.75, 1.91, -6.9, -3.4, -0.9], "r²SCAN+rVV10": [1.78, 1.98, -7.8, -4.1, -1.5], "optB88-vdW": [1.78, 1.94, -7.2, -3.7, -1.1], "RPBE": [1.71, 1.89, -6.8, -3.3, -0.8], "bonds_at_the_saddle": "N–N 1.68 Å", "log10_prefactor": 13.3}, {"step": "N2* → N2(g)", "times": "2", "rev-vdW-DF2": [1.41, 1.41, 1.6, 4.1, 5.9], "r²SCAN+rVV10": [1.54, 1.54, 0.1, 2.9, 4.9], "optB88-vdW": [1.26, 1.26, 3.2, 5.4, 7.0], "RPBE": [0.43, 0.43, 12.0, 12.7, 13.1], "log10_prefactor": 16.5}, {"step": "Mo* → Mo(s)", "reaction_energy_eV": {"rev-vdW-DF2": -0.21, "r²SCAN+rVV10": -0.24, "optB88-vdW": -0.19, "RPBE": -0.17}}, {"step": "CCO* → C2* + O*", "times": "2", "rev-vdW-DF2": [-1.1, 0.66, 6.5, 7.6, 8.5], "r²SCAN+rVV10": [-1.18, 0.64, 6.6, 7.8, 8.6], "optB88-vdW": [-1.12, 0.63, 6.7, 7.9, 8.7], "RPBE": [-0.87, 0.75, 5.5, 6.8, 7.8], "bonds_at_the_saddle": "C–O 1.70 Å", "log10_prefactor": 13.4}, {"step": "C* + O* → CO*", "times": "2", "rev-vdW-DF2": [0.9, 1.55, -2.9, -0.1, 1.9], "r²SCAN+rVV10": [0.99, 1.65, -4.0, -1.0, 1.2], "optB88-vdW": [0.9, 1.55, -3.0, -0.1, 1.9], "RPBE": [0.62, 1.44, -1.8, 0.8, 2.7], "bonds_at_the_saddle": "C–O 1.76 Å", "log10_prefactor": 13.5}, {"step": "CO* + C* → CCO*", "times": "2", "rev-vdW-DF2": [-0.58, 0.14, 10.9, 11.2, 11.4], "r²SCAN+rVV10": [-0.63, 0.12, 11.2, 11.4, 11.6], "optB88-vdW": [-0.54, 0.15, 10.9, 11.2, 11.4], "RPBE": [-0.52, 0.14, 11.0, 11.3, 11.5], "bonds_at_the_saddle": "C–C 2.15 Å", "log10_prefactor": 12.5}]}, {"dose": "O2", "sum": "4 O2(g) + 2 C2* → 4 CO2(g)", "steps": [{"step": "O2(g) → 2 O*", "times": "4", "note": "No minimum was found for O2*, whose pieces stand for it.", "rev-vdW-DF2": [-7.51, 0.0, 5.2, 5.1, 5.1], "r²SCAN+rVV10": [-7.72, 0.0, 5.2, 5.1, 5.1], "optB88-vdW": [-7.55, 0.0, 5.2, 5.1, 5.1], "RPBE": [-6.36, 0.0, 5.2, 5.1, 5.1]}, {"step": "C2* + O* → CCO*", "times": "2", "rev-vdW-DF2": [1.1, 1.76, -5.7, -2.5, -0.2], "r²SCAN+rVV10": [1.18, 1.82, -6.4, -3.0, -0.7], "optB88-vdW": [1.12, 1.76, -5.7, -2.5, -0.2], "RPBE": [0.87, 1.62, -4.3, -1.2, 0.9], "bonds_at_the_saddle": "C–O 1.70 Å", "log10_prefactor": 13.0}, {"step": "CCO* → CO* + C*", "times": "2", "rev-vdW-DF2": [0.58, 0.72, 5.8, 7.1, 8.0], "r²SCAN+rVV10": [0.63, 0.75, 5.5, 6.9, 7.8], "optB88-vdW": [0.54, 0.69, 6.2, 7.4, 8.3], "RPBE": [0.52, 0.65, 6.6, 7.7, 8.6], "bonds_at_the_saddle": "C–C 2.15 Å", "log10_prefactor": 13.5}, {"step": "C* + O* → CO*", "times": "2", "values": "as above"}, {"step": "CO* + O* → CO2*", "times": "4", "rev-vdW-DF2": [0.59, 1.16, 0.4, 2.6, 4.1], "r²SCAN+rVV10": [0.58, 1.12, 0.9, 2.9, 4.4], "optB88-vdW": [0.52, 1.18, 0.2, 2.4, 4.0], "RPBE": [0.25, 1.17, 0.3, 2.5, 4.0], "bonds_at_the_saddle": "O–C 1.57 Å", "log10_prefactor": 12.8}, {"step": "CO2* → CO2(g)", "times": "4", "rev-vdW-DF2": [2.0, 2.0, -4.9, -1.3, 1.3], "r²SCAN+rVV10": [2.23, 2.23, -7.4, -3.3, -0.4], "optB88-vdW": [2.03, 2.03, -5.2, -1.5, 1.1], "RPBE": [1.29, 1.29, 2.6, 5.0, 6.6], "log10_prefactor": 16.4}]}]}, "competing_reactions": {"fastest_steps_of_each_reactant_and_ligand": {"Mo((CH3)3CN)2(N(CH3)2)2*": [{"step": "Mo((CH3)3CN)2(N(CH3)2)2* + H* → Mo((CH3)3CN)2(N(CH3)2)* + HN(CH3)2*", "note": "Its top isn't a converged saddle, but is held where a learned potential's was.", "rev-vdW-DF2": [-1.17, 0.0, 13.0, 13.1, 13.1], "r²SCAN+rVV10": [-1.02, 0.0, 13.0, 13.1, 13.1], "optB88-vdW": [-1.26, 0.08, 12.5, 12.6, 12.6], "RPBE": [-2.31, 0.0, 13.0, 13.1, 13.1], "log10_prefactor": 13.1}, {"step": "Mo((CH3)3CN)2(N(CH3)2)2* → Mo((CH3)3CN)2(CH3NCH2)(N(CH3)2)* + H*", "values": "as above"}, {"step": "Mo((CH3)3CN)2(N(CH3)2)2* → Mo((CH3)3CN)(N(CH3)2)2* + (CH3)3CN*", "rev-vdW-DF2": [-1.7, 0.15, 10.8, 11.2, 11.5], "r²SCAN+rVV10": [-1.6, 0.2, 10.3, 10.8, 11.1], "optB88-vdW": [-1.74, 0.09, 11.5, 11.8, 11.9], "RPBE": [-2.6, 0.02, 12.3, 12.4, 12.5], "bonds_at_the_saddle": "Mo–N 2.60 Å", "log10_prefactor": 12.5}, {"step": "Mo((CH3)3CN)2(N(CH3)2)2* → Mo((CH3)3CN)2(N(CH3)2)2(g)", "rev-vdW-DF2": [4.77, 4.77, -26.9, -17.9, -11.7], "r²SCAN+rVV10": [5.59, 5.59, -35.5, -25.1, -17.8], "optB88-vdW": [4.68, 4.68, -25.9, -17.2, -11.1], "RPBE": [0.34, 0.34, 13.0, 13.1, 13.1], "log10_prefactor": 24.0}], "(CH3)3CN*": [{"step": "(CH3)3CN* → CH3C(CH2)(CH3)N* + H*", "rev-vdW-DF2": [-0.18, 0.64, 7.3, 8.2, 8.8], "r²SCAN+rVV10": [-0.28, 0.65, 7.2, 8.1, 8.7], "optB88-vdW": [-0.11, 0.73, 6.3, 7.4, 8.1], "RPBE": [-0.01, 0.81, 5.5, 6.7, 7.6], "bonds_at_the_saddle": "C–H 1.54 Å", "log10_prefactor": 13.8}, {"step": "(CH3)3CN* + O* → CH3C(CH2)(CH3)N* + OH*", "rev-vdW-DF2": [0.44, 1.02, 3.0, 4.6, 5.8], "r²SCAN+rVV10": [0.36, 1.04, 2.8, 4.5, 5.7], "optB88-vdW": [0.49, 1.07, 2.4, 4.2, 5.4], "RPBE": [0.39, 1.02, 3.1, 4.7, 5.8], "bonds_at_the_saddle": "C–H 1.48 Å, H–O 1.25 Å", "log10_prefactor": 13.6}], "N(CH3)2*": [{"step": "N(CH3)2* → CH3NCH2* + H*", "values": "as above"}]}, "the_precursor_alone": {"about": "One dose and purge of the precursor on the clean face at 400 °C, in rev-vdW-DF2's simulation.", "gases_given_off_less_taken_up_per_nm2": {"H2(g)": 19, "N2(g)": 5.0, "CH3C(CH2)CH3(g)": 4.9, "Mo((CH3)3CN)2(N(CH3)2)2(g)": -2.6, "CH3NCH2(g)": 0.34, "HN(CH3)2(g)": 0.081}, "left_on_each_nm2": {"C2*": 5.6, "Mo*": 0.97, "N*": 0.21, "C*": 0.059}, "one_of_its_routes": "Mo((CH3)3CN)2(N(CH3)2)2(g) → Mo(s) + 2 CH3C(CH2)CH3(g) + 7 H2(g) + 2 N2(g) + 2 C2*", "steps": [{"step": "Mo((CH3)3CN)2(N(CH3)2)2(g) → Mo((CH3)3CN)2(N(CH3)2)2*", "values": "as above"}, {"step": "Mo((CH3)3CN)2(N(CH3)2)2* → Mo((CH3)3CN)2(CH3NCH2)(N(CH3)2)* + H*", "values": "as above"}, {"step": "Mo((CH3)3CN)2(CH3NCH2)(N(CH3)2)* → Mo((CH3)3CN)2(N(CH3)2)* + CH3NCH2*", "values": "as above"}, {"step": "Mo((CH3)3CN)2(N(CH3)2)* → Mo((CH3)3CN)2* + N(CH3)2*", "values": "as above"}, {"step": "Mo((CH3)3CN)2* → Mo(CH3C(CH2)(CH3)N)((CH3)3CN)* + H*", "values": "as above"}, {"step": "Mo(CH3C(CH2)(CH3)N)((CH3)3CN)* → Mo((CH3)3CN)* + CH3C(CH2)(CH3)N*", "values": "as above"}, {"step": "Mo((CH3)3CN)* → Mo(CH3C(CH2)(CH3)N)* + H*", "values": "as above"}, {"step": "Mo(CH3C(CH2)(CH3)N)* → Mo* + CH3C(CH2)(CH3)N*", "values": "as above"}, {"step": "CH3C(CH2)(CH3)N* → CH3C(CH2)CH3* + N*", "times": "2", "values": "as above"}, {"step": "CH3C(CH2)CH3* → CH3C(CH2)CH3(g)", "times": "2", "values": "as above"}, {"step": "N(CH3)2* → CH3NCH2* + H*", "values": "as above"}, {"step": "CH3NCH2* → CH3NCH* + H*", "times": "2", "values": "as above"}, {"step": "CH3NCH* → CH3NC* + H*", "times": "2", "values": "as above"}, {"step": "CH3NC* → CH2NC* + H*", "times": "2", "values": "as above"}, {"step": "CH2NC* → CHNC* + H*", "times": "2", "values": "as above"}, {"step": "CHNC* → CN* + CH*", "times": "2", "values": "as above"}, {"step": "CN* → C* + N*", "times": "2", "values": "as above"}, {"step": "CH* → C* + H*", "times": "2", "values": "as above"}, {"step": "2 C* → C2*", "times": "2", "rev-vdW-DF2": [-0.78, 1.27, -0.8, 1.6, 3.3], "r²SCAN+rVV10": [-0.82, 1.28, -0.8, 1.6, 3.2], "optB88-vdW": [-0.76, 1.18, 0.2, 2.4, 4.0], "RPBE": [-0.76, 1.16, 0.5, 2.6, 4.2], "bonds_at_the_saddle": "C–C 3.21 Å", "log10_prefactor": 12.8}, {"step": "2 H* → H2*", "times": "7", "values": "as above"}, {"step": "H2* → H2(g)", "times": "7", "values": "as above"}, {"step": "2 N* → N2*", "times": "2", "values": "as above"}, {"step": "N2* → N2(g)", "times": "2", "values": "as above"}, {"step": "Mo* → Mo(s)", "values": "as above"}]}, "by_thermodynamics": {"about": "Each reactant's most favourable overall reaction by itself or with the film, whatever its rate, among the calculated solids and this network's gases, by rev-vdW-DF2's free energy at 300 °C.", "Mo((CH3)3CN)2(N(CH3)2)2": {"reaction": "31 Mo(s) + Mo((CH3)3CN)2(N(CH3)2)2(g) → 12 Mo2C(s) + 4 Mo2N(s) + 15 H2(g)", "electronic energy, and free energy at 200, 300 and 400 °C with each gas at 1 bar, in eV": {"rev-vdW-DF2": [-6.05, -17.39, -19.0, -20.66], "r²SCAN+rVV10": [-3.87, -15.22, -16.82, -18.49], "optB88-vdW": [-5.37, -16.71, -18.32, -19.98], "RPBE": [-0.88, -12.23, -13.83, -15.5]}, "agreement": "The functionals agree on the sign at 300 °C, where they differ by up to 5.17 eV, or 30% of its mean size."}, "O2": {"reaction": "Mo(s) + O2(g) → MoO2(s)", "electronic energy, and free energy at 200, 300 and 400 °C with each gas at 1 bar, in eV": {"rev-vdW-DF2": [-6.27, -5.32, -5.13, -4.94], "r²SCAN+rVV10": [-6.48, -5.53, -5.34, -5.15], "optB88-vdW": [-6.56, -5.61, -5.42, -5.23], "RPBE": [-5.19, -4.23, -4.04, -3.86]}, "agreement": "The functionals agree on the sign at 300 °C, where they differ by up to 1.38 eV, or 28% of its mean size."}}, "decomposition_in_the_gas": {"method": "Single points in Gaussian bases in our DFT code, on PBE0-D3(BJ) structures, for the single steps that a search with the learned potential OrbMol-v2 found likeliest. Saddles have transition-state theory's rates, and bonds that break without one a ceiling, from rejoining at every collision. The rates are for 10 Pa of the vapour in 100 Pa of N2, and are forward ones alone, so less is lost where the products rejoin. Surfaces, chains and routes of several steps aren't counted, and can be far faster. Against 5 measured rates of silanes' and aluminium alkyls' eliminations at high pressure, the rates were off by a mean factor of 18.1 in ωB97M-V, 19.8 in PBE0-D3(BJ) and 86.0 in r²SCAN-D4. As free-energy barriers, in ωB97M-V, 8 differences between them of over 0.2 eV (0.68 on average) were 29% off, and 100% had the right sign. So ωB97M-V missed our pass mark (tenfold, with differences under 50% off and 85% right in sign). No transition metal's rate was checked, nor the slowing at low pressure. These rates aren't in the simulation.", "Mo((CH3)3CN)2(N(CH3)2)2": {"fastest_at_400_°C": "Mo((CH3)3CN)2(N(CH3)2)2 → Mo(CH3C(CH3)N)((CH3)3CN)(N(CH3)2)2 + CH3", "log10 of a ceiling on the calculated channels' forward rate per second at 200, 300 and 400 °C": {"ωB97M-V": [-6.4, -2.9, 0.1], "PBE0-D3(BJ)": [-5.2, -2.0, 0.5], "r²SCAN-D4": [-5.2, -1.6, 1.5], "ωB97M(2)": [-6.3, -3.0, -0.6]}}, "O2": {"fastest_at_400_°C": "O2 → 2 O", "log10 of a ceiling on the calculated channels' forward rate per second at 200, 300 and 400 °C": {"ωB97M-V": [-48.3, -38.7, -32.0], "PBE0-D3(BJ)": [-49.1, -39.4, -32.5], "r²SCAN-D4": [-51.4, -41.2, -34.1], "ωB97M(2)": [-47.9, -38.4, -31.7], "CCSD(T)": [-45.8, -36.6, -30.2]}}}}, "simulated_growth": {"about": "Simulated every 25 °C. Growth is the metal's atoms a nm² in the last cycle, and counts from 0.15. It's unlimited, as in chemical vapour deposition, if it's over 30 or if a dose of the precursor by itself still deposits over a quarter as much after 200 to 1,900 s of it, on the shared steps, which lack any traps or routes that this cycle's add. That deposit may then still be changing, by tenfold or more. What one reactant deposits otherwise is named at about that share, and etching is a net loss of the metal. Such rates assume an endless supply of gas. Self-limited growth needn't be saturated, since the cycle may clear the residues that stop a reactant by itself. A window is where growth is self-limited, the metal's share of the deposit is within 9 at.% of the film's, the precursor doesn't go on depositing with its residues, and no foreign solid is named. One is named only if it's favoured at the end of every dose (in unlimited growth, of the precursor's), among the elements and the incomplete set of compounds, nearly all binary, that were calculated. The face also has to hold over one atom a nm² of each of its foreign elements, even if only in whole ligands, so a solid may be favoured within a window too. Of several, the one that gains most for each of its atoms is named, though another may be more stable. All four functionals put every checked deposition from a halide, a carbonyl or RuO4 too far uphill, by about half of its enthalpy's mean size, so a lack of growth, or etching, may be false even where they agree.", "doubt": "With O2 or O3 alone, all 12 checked published processes of Co, Cu, Ni and W gave oxides, which can't grow in these cycles, so the growth of metallic Mo is probably false. The precursor's carbon has no sink in the model's main runs, so any that stays shuts the face, and limits the growth by assumption. A lack of deposition by the precursor alone, or a window's upper end, is therefore no sign that it's stable. In the other limit, if its carbon can also become graphite with no barrier, which may be too easy, the precursor alone first goes on depositing at 225 °C in rev-vdW-DF2. Only bare C atoms and chains become graphite, so any other fragments can jam the face, and delay that by over 100 K. MoO3 leaves as fast as its vapour pressure in the model allows at 625 to 650 °C in rev-vdW-DF2; 350 °C in RPBE. That rate is an upper bound, and the pressure can be several powers of ten off, so any etching, onset or end of growth there is unsure. Up to 400 °C the film is etched as MoO3 in only some functionals (350 °C in RPBE), so that may be their error. At 350 °C that gas's vapour pressure is about 1e-16 Pa in rev-vdW-DF2, 1e-20 Pa in r²SCAN+rVV10, 1e-17 Pa in optB88-vdW and 1e-5 Pa in RPBE. Near or below the simulated amounts of O*, DFT's layers rebuild the face or react, so their saturation is unsure, and a real face may go on reacting.", "rev-vdW-DF2": {"outcomes": {"50 to 400 °C": "no growth of Mo, with solid MoO2 favoured", "425 to 650 °C": "self-limited growth"}, "°C": [100, 150, 200, 250, 300, 350, 400], "Mo in a cycle": [0, 0, 0, 0, 0, 0, 0], "Mo from the precursor alone, with no sink for its carbon": [0, 0.0072, 0, 0.026, 0, 0, 0], "Mo from the precursor alone, if its residues can form solids, and its carbon graphite, with no barrier": [0.0074, 0.011, 0.027, 0.59, 18, 35], "C left in broken ligands by its first dose": [7.8, 7.4, 5.5, 5.7, 6.4, 9.6], "at_400_°C_where_the_cycles_give_no_growth": {"left_on_each_nm2": {"O*": 10, "MoO3*": 3.5, "MoO2*": 1.4}}}, "r²SCAN+rVV10": {"outcomes": {"50 to 450 °C": "no growth of Mo, with solid MoO2 favoured", "475 to 650 °C": "self-limited growth"}, "°C": [100, 150, 200, 250, 300, 350, 400], "Mo in a cycle": [0, 0, 0, 0, 0, 0, 0], "Mo from the precursor alone, with no sink for its carbon": [0, 0.024, 0, 0.0097, 0.0096, 0, 0], "Mo from the precursor alone, if its residues can form solids, and its carbon graphite, with no barrier": [0, 0.021, 0.0061, 0.26, 2.3, 14, 58], "C left in broken ligands by its first dose": [7.9, 7.5, 4.6, 6.4, 6.5, 8.3], "at_400_°C_where_the_cycles_give_no_growth": {"left_on_each_nm2": {"O*": 8.8, "MoO2*": 3.7, "MoO3*": 2.5}}}, "optB88-vdW": {"outcomes": {"50 to 400 °C": "no growth of Mo, with solid MoO2 favoured", "425 to 650 °C": "self-limited growth"}, "°C": [100, 150, 200, 250, 300, 350, 400], "Mo in a cycle": [0, 0, 0, 0, 0, 0, 0], "Mo from the precursor alone, with no sink for its carbon": [0, 0.025, 0, 0.029, 0.012, 0, 0], "Mo from the precursor alone, if its residues can form solids, and its carbon graphite, with no barrier": [0, 0.023, 0.012, 0.24, 1.6, 9.3, 45], "C left in broken ligands by its first dose": [7.7, 7.3, 4.6, 5.6, 6.2, 8.5]}, "RPBE": {"outcomes": {"50 to 325 °C": "no growth of Mo, with solid Mo4O11 favoured", "350 °C": "etching, with solid Mo4O11 favoured", "375 to 500 °C": "no growth of Mo, with solid Mo4O11 favoured", "525 to 650 °C": "etching"}, "°C": [100, 150, 200, 250, 300, 350, 400], "Mo in a cycle": [0, 0, 0, 0, 0, -3.3, 0], "Mo from the precursor alone, with no sink for its carbon": [0, 0, 0, 0, 0, 0, 0], "Mo from the precursor alone, if its residues can form solids, and its carbon graphite, with no barrier": [0, 0, 0, 0, 0, 0, 0], "C left in broken ligands by its first dose": [0.16, 0.043, 0.011, 0, 0, 0, 0], "at_400_°C_where_the_cycles_give_no_growth": {"left_on_each_nm2": {"O*": 24, "Mo*": 1.9}}}, "rev-vdW-DF2, if every adsorbate crowds every other": {"50 °C": "no growth of Mo, with solid C favoured", "75 °C": "no growth of Mo, with solid MoO2 favoured", "100 to 200 °C": "no growth of Mo, with solid C favoured", "225 to 250 °C": "no growth of Mo, with solid C favoured; the precursor by itself deposits more if its residues can form MoN", "275 °C": "no growth of Mo, with solid C favoured; the precursor by itself deposits more if its residues can form Mo2C", "300 to 400 °C": "no growth of Mo, with solid C favoured", "425 to 450 °C": "no growth of Mo, with solid C favoured; the precursor by itself deposits more if its residues can form MoC", "475 to 550 °C": "no growth of Mo, with solid MoO2 favoured; the precursor by itself deposits more if its residues can form MoC", "575 to 600 °C": "self-limited growth, with solid Mo2C favoured", "625 °C": "no growth of Mo, with solid MoO2 favoured; the precursor by itself deposits more if its residues can form MoC", "650 °C": "etching, with solid MoO2 favoured; the precursor by itself deposits more if its residues can form MoC"}}, "one_simulated_cycle": {"about": "Cycle 5 of rev-vdW-DF2's simulation at 425 °C, on each nm². Only the largest amounts are given.", "doses": [{"dose": "Mo((CH3)3CN)2(N(CH3)2)2", "gases_given_off_less_taken_up": {"H2(g)": 32, "N2(g)": 8.8, "CH3C(CH2)CH3(g)": 8.8, "CO2(g)": 5.3, "Mo((CH3)3CN)2(N(CH3)2)2(g)": -4.6, "CO(g)": 2.6, "CH3NCH2(g)": 0.71}, "left_after_its_purge": {"C2*": 5.3, "MoO2*": 2.9, "O*": 1.6, "Mo*": 1.1, "MoO3*": 1.0, "N*": 0.45}}, {"dose": "O2", "gases_given_off_less_taken_up": {"O2(g)": -18, "CO2(g)": 11}, "left_after_its_purge": {"O*": 13, "MoO3*": 2.9, "Mo*": 1.1, "MoO2*": 1.0, "N*": 0.45}}]}, "simulated_window_up_to_400_°C": {"rev-vdW-DF2": "none", "r²SCAN+rVV10": "none", "optB88-vdW": "none", "RPBE": "none", "agreement": "No functional has one.", "rev-vdW-DF2, if every adsorbate crowds every other": "none", "solids_within_a_cycle": "At 425 °C rev-vdW-DF2 favours solid MoC after Mo((CH3)3CN)2(N(CH3)2)2, by 0.26 eV an atom; and MoO2 after O2, by 1.49 eV an atom. The model keeps such atoms on top, for another dose to remove, so a real film may be less pure, or that solid."}}